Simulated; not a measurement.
{"formula": "TbBe3P3", "space_group": "R-3", "property": "band gap", "method": {"name": "HSE06, without phonons or spin–orbit coupling", "program": "our DFT code", "known_error": "In our tests on six semiconductors with 4f electrons in the core, HSE06's gap was narrower than the measured one, mostly an edge of absorption, by 0.35 eV on average and by up to 0.6."}, "notes": ["Real 4f levels can lie within the gap, and absorb light below it.", "Coordinates of k are in the reciprocal axes of the conventional cell.", "The remaining notes are on the crystal's structure and ground state.", "Tb is calculated as trivalent, with its 4f electrons held in the core, so their moment and levels are left out. Its PAW file is pslibrary's, regenerated with an added f projector that was set by agreement with VASP."], "caution": "The crystal's structure or ground state is in some doubt; see the notes after the results.", "values": {"band_gap_eV": 0.8, "gap_type": "indirect", "valence_top_at": "Γ", "conduction_bottom_at": "zone-boundary point k = (0.5, 0, 0.5)", "least_direct_gap_eV": 1.53, "least_direct_gap_at": "Γ"}, "structure": {"cell": {"a": 6.399, "c": 19.365}, "sites": [["Tb", "6c", 0, 0, 0.1663], ["Be", "18f", -0.0007, 0.3308, 0.9583], ["P", "18f", 0.0007, 0.3312, 0.4072]], "relaxed_in": "r²SCAN", "starting_structure": "a guess, made by putting other elements into another crystal's structure, and relaxing or resizing it with learned potentials"}, "ground_state": {"method": "r²SCAN", "program": "our DFT code", "energy_above_hull_meV_per_atom": 0, "band_gap_eV": 0.49, "magnetic_order_without_4f_moments": "none"}, "notes_on_the_results": {"notes": ["The remaining notes are on the crystal's structure and ground state.", "Learned potentials relaxed some other structures of this formula and put them higher, and DFT didn't calculate them, so one may still be lower."]}, "run_times": {"this_property": ["Our DFT code, HSE06 single point with band energies (14 atoms, 81 k-points, bands at 3 k-points): 9.1 min on 16 vCPUs (Intel Xeon)."]}}